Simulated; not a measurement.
{"formula": "Fe3Nb(PO4)6", "space_group": "R3", "property": "magnetic ground state among collinear orders", "method": {"name": "r²SCAN+U (U = 2.5 eV on Fe)", "program": "dft", "known_error": "On oxides and halides with a U in our tests, it told rightly whether a magnet has a net moment or is an antiferromagnet in 158 of 184, missed measured ordered moments by 0.3 μB on average, and gave an order to 10 of 11 that really have none. Its competing phases and elements may have used one too. Put on one zero, their energies agreed within 0.13 meV per atom in nine of ten, but about one magnetic run in fifty ended in another state."}, "notes": ["The moments are spins alone, and a site's is that within a sphere whose radius is about 0.4 of its atom's shortest bond.", "A label such as Fe1 counts that element's sites, in the structure's order."], "caution": "Some of these results are doubtful; see the notes after them.", "values": {"magnetic_order": "ferrimagnetic", "kind_of_order_is_decided_in_this_method": true, "net_moment_μB_per_formula_unit": 9.0, "magnetisation_T": 0.23, "site_moments_μB": {"Fe1": 4.08, "Fe2": 4.07, "Fe3": -3.91, "O2": 0.25, "O3": 0.11, "O4": 0.18, "O5": 0.26, "O7": 0.26, "O8": 0.06}, "spin_polarisation_at_fermi_level_percent": -100, "whole_band_gap_of_the_insulating_spin_eV": 2.82, "list_of_orders": [{"order": "the ground state's order (spins opposed in none of the Fe1–Fe2 pairs at 4.83 Å, all of the Fe2–Fe3 pairs at 5.02 Å and none of the Fe1–Fe2 pairs at 5.53 Å)", "energy_meV_per_magnetic_atom": -77}, {"order": "spins opposed in all of the Fe1–Fe2 pairs at 4.83 Å, all of the Fe2–Fe3 pairs at 5.02 Å and all of the Fe1–Fe2 pairs at 5.53 Å", "energy_meV_per_magnetic_atom": -38}, {"order": "spins opposed in none of the Fe1–Fe2 pairs at 4.83 Å, none of the Fe2–Fe3 pairs at 5.02 Å and all of the Fe1–Fe2 pairs at 5.53 Å", "energy_meV_per_magnetic_atom": -30}, {"order": "parallel spins", "energy_meV_per_magnetic_atom": 0}]}, "structure": {"cell": {"a": 8.518, "c": 22.05}, "sites": [["Fe", "3a", 0, 0, 0], ["Fe", "3a", 0, 0, 0.219], ["Fe", "3a", 0, 0, 0.5065], ["Nb", "3a", 0, 0, 0.7214], ["P", "9b", 0.0087, 0.7197, 0.1114], ["P", "9b", 0.0502, 0.3835, 0.2758], ["O", "9b", -0.0126, 0.8033, 0.7702], ["O", "9b", 0.0139, 0.8201, 0.0536], ["O", "9b", 0.07, 0.2159, 0.5567], ["O", "9b", 0.0822, 0.2254, 0.2659], ["O", "9b", 0.1362, 0.4854, 0.6144], ["O", "9b", 0.1474, 0.4814, 0.3347], ["O", "9b", 0.1774, 0.7197, 0.8309], ["O", "9b", 0.1949, 0.742, 0.1215]], "relaxed_in": "r²SCAN+U (U = 2.5 eV on Fe)", "starting_structure": "a calculated one from the Alexandria database"}, "ground_state": {"method": "r²SCAN+U", "program": "dft", "energy_above_hull_meV_per_atom": 119}, "notes_on_the_results": {"notes": ["By their coarse meshes of k-points, the list's energies can be several meV off.", "The polarisation is averaged over about 0.1 eV, and is negative since it favours the minority spin.", "Spins are parallel out to 4.83 Å, and opposed in all of the Fe2–Fe3 pairs at 5.02 Å and in none of the Fe1–Fe2 pairs at 5.53 Å.", "This is the lowest state found from 25 collinear starts. The list's distances and energies, per Fe, are from rougher runs with fewer k-points, on one structure close to the final one. With the two compared states relaxed and with the full k-points, this state lies 31 meV per Fe below parallel spins. The list leaves out further states, from +5.9 up.", "The Fe ions lie on a symmetry axis and, by a rough count from the net moment, may have their d level partly filled. Uniform strains that split it led to no clearly lower state, but no run started from a Jahn–Teller distortion that alternates from ion to ion. So r²SCAN+U could have missed a gap that needs such a distortion, or an order of the orbitals or charges.", "The electrons with a U may settle in several states, and this is the lowest that a search found in this cell.", "The ground state's Fermi level lies about 0.5 eV below a gap of about 2.1 eV, with 4 holes between them for every 34 atoms. It is a half-metal, with its gap in the majority spin.", "The crystal comes out as a metal with its U, which suits insulators: a U favours moments, and an order of charges or orbitals that would open a gap can be missed."]}}